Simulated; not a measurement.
{"formula": "RbNpTaO6", "space_group": "Imma", "property": "altermagnetism and spin splitting", "method": {"name": "r²SCAN+U (U = 1 eV on Np)", "program": "dft", "known_error": "Its classing of a given order agreed with a second analysis for all 137 antiferromagnets in our tests, so it is as sure as the calculated order and structure."}, "notes": ["The values leave out spin–orbit coupling.", "The remaining notes are on the crystal's structure and ground state.", "The moments on neptunium are the spins alone, without the orbital moment, which opposes the spin and is usually as large or larger. The real moments on neptunium, and their order, may be quite different, or they may vanish.", "With spin–orbit coupling a gap in r²SCAN+U is usually too narrow, so it needn't be nearer the real one than the gap without.", "r²SCAN+U can choose the wrong magnetic order, or give one to a crystal that really has none."], "caution": "The crystal's structure or ground state is in some doubt; see the notes after the results.", "values": {"is_altermagnet": false, "largest_spin_moment_within_a_sphere_μB": 1.05, "best_other_order_less_best_altermagnet_meV_per_magnetic_atom": -1.3}, "structure": {"cell": {"a": 7.415, "b": 7.769, "c": 10.663}, "sites": [["Rb", "4e", 0, 0.25, 0.6067], ["Np", "4a", 0, 0, 0], ["Ta", "4c", 0.25, 0.25, 0.25], ["O", "4e", 0, 0.25, 0.3067], ["O", "4e", 0, 0.25, 0.9253], ["O", "16j", 0.1961, 0.0669, 0.1248]], "relaxed_in": "r²SCAN+U (U = 1 eV on Np)", "starting_structure": "a calculated one from the Alexandria database"}, "ground_state": {"method": "r²SCAN+U", "program": "dft", "energy_above_hull_meV_per_atom": 30, "magnetic_order": "antiferromagnetic"}, "notes_on_the_results": {"notes": ["In the calculated order, spins are opposed in all of the Np–Np pairs at 3.88 Å. The real crystal's pattern can be another.", "It isn't an altermagnet, since a translation takes one spin's atoms to the other's, which makes the two spins' bands the same at every k-point. Of the orders that were searched, the best altermagnet lies 1.3 meV per Np higher. That compares the best order of each sort on the structure and k-points of the search's rougher runs, and so leaves out what each gains by relaxing.", "The remaining notes are on the crystal's structure and ground state.", "The ground state's band edges weren't searched for again with spin–orbit coupling, so its gap with that may be too wide."]}}